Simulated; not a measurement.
{"formula": "GaRhO3", "space_group": "R-3", "property": "dielectric response", "method": {"name": "r²SCAN perturbation theory, at 0 K", "program": "dft", "known_error": "In our tests against measurements, in r²SCAN, electronic permittivities over 5, in transition metals' compounds, were typically 16% too high (12 crystals), and static ones under 20 in those compounds were 13% off (10, mostly measured at room temperature)."}, "notes": ["The indices and the reflectance, at normal incidence, hold well below the gap and above the vibrations, and the polarisability is by Clausius and Mossotti's relation. A single permittivity is a mean over directions, and the single index and the reflectance follow from the mean electronic permittivity. The principal indices are listed lowest first, and the birefringence is their spread.", "Tensors have x along a and y in the plane of a and b, and a Born tensor is that of the atom at its site's listed position, with a row for each direction of the field.", "The listed frequencies are harmonic, at Γ and transverse, with each degenerate set given once. Stability away from Γ wasn't calculated.", "The remaining notes are on the crystal's structure and ground state.", "In our tests on compounds of Rh, Ir, Pd, Pt or Au with oxygen or a halogen, the gap in r²SCAN was typically 30 to 50% narrower than HSE06's, which may itself be too wide."], "caution": "Some of these results are doubtful; see the notes after them.", "structure": {"cell": {"a": 5.081, "c": 13.67}, "sites": [["Ga", "6c", 0, 0, 0.1418], ["Rh", "6c", 0, 0, 0.345], ["O", "18f", 0.0027, 0.3031, 0.7531]], "relaxed_in": "r²SCAN", "starting_structure": "a calculated one from the Alexandria database"}, "values": {"static_permittivity": 13.4, "electronic_permittivity": 6.7, "ionic_permittivity": 6.67, "refractive_index": 2.59, "principal_refractive_indices": [2.577, 2.577, 2.611], "birefringence": 0.034, "reflectance_below_the_gap": 0.196, "electronic_polarisability_Å3_per_formula_unit": 7.97, "static_permittivity_tensor": [[11.9, 0, 0], [0, 11.9, 0], [0, 0, 16.3]], "electronic_permittivity_tensor": [[6.64, 0, 0], [0, 6.64, 0], [0, 0, 6.82]], "born_charges_e": [{"site": "Ga", "mean": 3.64, "tensor": [[3.4, -0.38, 0], [0.38, 3.4, 0], [0, 0, 4.12]]}, {"site": "Rh", "mean": 2.59, "tensor": [[2.75, -0.02, 0], [0.02, 2.75, 0], [0, 0, 2.27]]}, {"site": "O", "mean": -2.08, "tensor": [[-2.02, 0.34, -0.57], [0.07, -2.08, -0.61], [-0.74, -0.55, -2.13]]}], "infrared_active_frequencies_cm-1": [216, 271, 386, 403, 478, 530, 609, 611], "permittivity_that_each_adds": [1.09, 1.83, 0.3, 0.37, 0.91, 1.88, 0.24, 0.05], "other_optical_frequencies_cm-1": [173, 241, 249, 294, 376, 465, 518, 541, 615, 676], "highest_polar_longitudinal_frequency_cm-1": 673}, "ground_state": {"method": "r²SCAN", "program": "dft", "energy_above_hull_meV_per_atom": 70, "magnetic_order": "none"}, "notes_on_the_results": {"notes": ["The k-mesh may be coarse for the vibrations. It wasn't refined further, since a small error in their forces would change the static permittivity by under 4%.", "Of the 6.67 that the ions add to the mean permittivity, 1.88 comes from the vibration at 530 cm⁻¹ (kinetic energy 80% O and 17% Rh), 1.83 from that at 271 cm⁻¹ (67% Ga, 17% O and 16% Rh) and 1.09 from that at 216 cm⁻¹ (62% Ga and 32% Rh). The polar vibrations' mean frequency, weighted by what each adds and taken over inverse squares, is 322 cm⁻¹.", "The lowest optical vibration's kinetic energy is 91% Ga, and the highest one's 99% O.", "The structure's symmetry forbids piezoelectricity.", "The remaining notes are on the crystal's structure and ground state.", "The crystal lies 70 meV per atom above another structure of this formula, one from our own calculations in space group P6_3/mmc."]}, "run_times": {"this_property": ["r²SCAN DFPT Γ-point phonons, permittivity and Born charges with their ground state (10 atoms, 162 k-points, further k-points of its own for the field's response): 27 s on 16 vCPUs (Intel Xeon)."]}}